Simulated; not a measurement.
{"formula": "Y3MoO6", "space_group": "R-3", "property": "lattice thermal conductivity", "of": {"temperature_K": 300}, "method": {"name": "the phonons' Boltzmann equation with three-phonon, four-phonon and isotope scattering but none by spins, and wave-like tunnelling between branches, on forces from r²SCAN+U", "program": "The DFT code, phono3py 4.13 and FourPhonon 1.3, with our own scripts for the force constants", "known_error": "In our test of r²SCAN near 300 K on 44 crystals that are bonded in three dimensions, it lay typically 13% above single crystals' measured values and 50% above polycrystals', and one in ten was off by a factor of 2. None of those was a metal or a magnet, or held hydrogen."}, "notes": ["The crystal is taken as perfectly ordered, and any mixing of its elements on one kind of site, as in a solid solution, would usually lower the conductivity, and greatly if their masses differ widely.", "The conductivity is a mean over directions, for the perfect lattice as it is at 0 K, whether or not that survives to this temperature.", "The force constants were fitted to the forces in 36 randomly displaced supercells, with Born charges found by perturbation theory with PBEsol+U, on the crystal as relaxed in that, with a U of 4.38 eV on Mo.", "The strongest bonds set the cubic forces' share, which says little of a loosely held atom.", "The carriers' medians are weighted by the heat that each mode carries, and that of the free path needn't be the product of the other two. These medians follow whichever modes still carry the heat, so more scattering can raise them.", "Branches are counted from the lowest at each wavevector.", "The phonons' mesh has 375 wavevectors, and a listed mode's share of the heat is that of all its equivalent wavevectors together. The modes nearest Γ also stand for the longer waves that the mesh misses, so their shares, and those of the lowest frequencies, depend on the mesh.", "Tunnelling between branches is in the conductivity, and is left out of the shares of the heat and of the medians.", "The grains' walls are taken to scatter every phonon. The values by axis within one grain have the bulk crystal's tunnelling.", "An element's sites are numbered in the order in which the structure lists them.", "The heat capacity and the diffusivity too are the vibrations' alone.", "Wavevectors q are in the reciprocal axes of the conventional cell.", "The remaining notes are on the crystal's structure and ground state.", "The gap in r²SCAN+U may be too narrow, but a U on Mo or W can also open a gap in a crystal that is really a metal.", "r²SCAN+U can choose the wrong magnetic order, or give one to a crystal that really has none."], "structure": {"cell": {"a": 9.478, "c": 10.968}, "sites": [["Y", "18f", 0.041, 0.2665, 0.2057], ["Mo", "3a", 0, 0, 0], ["Mo", "3b", 0, 0, 0.5], ["O", "18f", 0.0266, 0.2121, 0.4039], ["O", "18f", 0.0279, 0.1859, 0.8767]], "relaxed_in": "r²SCAN+U (U = 2.7 eV on Mo)", "starting_structure": "a calculated one from the Alexandria database"}, "values": {"conductivity_W_per_m_K": 16, "conductivity_by_axis_W_per_m_K": {"a": 16, "b": 16, "c": 14}, "isotopically_pure_conductivity_W_per_m_K": 16, "conductivity_in_100_nm_grains_W_per_m_K": 7.6, "conductivity_by_axis_within_one_100_nm_grain_W_per_m_K": {"a": 8.1, "b": 8.1, "c": 6.6}, "frequency_below_which_heat_is_carried_in_100_nm_grains_cm-1": {"50%": 92, "90%": 207}, "percent_of_heat_by_the_lowest_three_branches_in_100_nm_grains": 60, "lattice_thermal_diffusivity_mm2_per_s": 6.7, "isochoric_heat_capacity_MJ_per_m3_K": 2.33, "heat_carriers": {"median_free_path_nm": 110, "median_speed_km_per_s": 3.2, "median_lifetime_ps": 30, "percent_of_heat_capacity_that_carries_half_the_heat": 0.7}, "frequency_below_which_heat_is_carried_cm-1": {"50%": 66, "90%": 160}, "percent_of_heat_by_frequency_cm-1": {"0 to 25": 5, "25 to 50": 26, "50 to 75": 32, "75 to 100": 13, "100 to 125": 9, "125 to 150": 5, "150 to 175": 3, "175 to 200": 3, "200 to 225": 2, "over 225": 3}, "percent_of_heat_by_branch": {"1": 26, "2": 29, "3": 24, "4": 3, "5": 2, "6": 2, "7 to 60": 14}, "modes_that_carry_the_most_heat": [{"branch": 3, "at": "q = (1/5, 0, 0)", "equivalent_wavevectors": 6, "frequency_cm-1": 56, "speed_km_per_s": 6.7, "lifetime_ps": 48, "percent_of_heat": 6.7}, {"branch": 2, "at": "q = (1/5, 0, 0)", "equivalent_wavevectors": 6, "frequency_cm-1": 31, "speed_km_per_s": 3.8, "lifetime_ps": 120, "percent_of_heat": 5.2}, {"branch": 1, "at": "q = (1/5, 0, 0)", "equivalent_wavevectors": 6, "frequency_cm-1": 27, "speed_km_per_s": 3.2, "lifetime_ps": 130, "percent_of_heat": 4.2}, {"branch": 3, "at": "q = (0, 1/5, 1/5)", "equivalent_wavevectors": 6, "frequency_cm-1": 68, "speed_km_per_s": 6.6, "lifetime_ps": 37, "percent_of_heat": 3.9}, {"branch": 3, "at": "q = (1/5, 0, 1/5)", "equivalent_wavevectors": 6, "frequency_cm-1": 68, "speed_km_per_s": 6.5, "lifetime_ps": 30, "percent_of_heat": 3.0}, {"branch": 2, "at": "q = (1/5, 0, 1/5)", "equivalent_wavevectors": 6, "frequency_cm-1": 37, "speed_km_per_s": 3.6, "lifetime_ps": 89, "percent_of_heat": 2.8}, {"branch": 1, "at": "q = (0, 0, 1/5)", "equivalent_wavevectors": 2, "frequency_cm-1": 20, "speed_km_per_s": 3.3, "lifetime_ps": 310, "percent_of_heat": 2.5}, {"branch": 2, "at": "q = (0, 0, 1/5)", "equivalent_wavevectors": 2, "frequency_cm-1": 20, "speed_km_per_s": 3.3, "lifetime_ps": 310, "percent_of_heat": 2.5}], "heat_capacity_weighted_anharmonic_linewidth_percent_of_frequency": 1.1, "cubic_forces_at_classical_thermal_displacements_percent_of_harmonic": 15, "four_phonon_percent_of_heat_carrying_phonons_scattering": 2, "tunnelling_percent_of_conductivity": 3}, "ground_state": {"method": "r²SCAN+U", "program": "dft", "energy_above_hull_meV_per_atom": 0, "magnetic_order": "antiferromagnetic"}, "notes_on_the_results": {"notes": ["The forces are those of the antiferromagnetic state that was calculated, at 0 K. Its spins or orbitals then have less symmetry than the crystal, so the fit averages the force constants over their domains, and misses the harmonic forces by 0.2%. Heat that the spins carry is left out, and so is their scattering of phonons. That scattering would lower the lattice's part, above all where the spins are disordered. In our test at 300 K, MnF₂, MnO and MnTe, and NiO and Fe₂O₃ with a U, came out at 0.7 to 1.4 times their measured conductivities, but Cr₂O₃ at 3.4 times.", "The conductivity would be 2% higher without four-phonon scattering, and unchanged in the relaxation-time approximation.", "Our own correction for the longest sound waves, which phono3py's mesh samples poorly, gives 16% of the conductivity.", "Tunnelling isn't calculated again for the mean values without four-phonon scattering, with one isotope of each element and in grains, but is held at 0.46 W/(m K).", "By the fitted force constants, the lowest optical mode at Γ is 113 cm⁻¹, with 69% of its kinetic energy on Y, 17% on O (11% on O2) and 14% on Mo (12% on Mo1); and the lowest mode of the waves that double the cell, at q = (1/2, 0, 1/2), is 73 cm⁻¹, with 63% of its kinetic energy on Y, 19% on Mo (19% on Mo2) and 18% on O (13% on O1).", "A separate calculation of its harmonic spectrum, by frozen waves, found no imaginary mode at its own wavevectors."]}, "run_times": {"this_property": ["Drawing of randomly displaced supercells: 4 s on 4 vCPUs (AMD EPYC).", "r²SCAN+U single point, 40 runs (spin-polarised): from 27 s (120 atoms, 2 k-points) to 4.5 min (200 atoms, 4 k-points) on 16 vCPUs (AMD EPYC), summing to 69 min.", "PBEsol+U single point, 2 runs (40 atoms, spin-polarised): 27 s (4×4×4 k-mesh) and 45 s (3×3×3 k-mesh) on 16 vCPUs (AMD EPYC).", "PBEsol+U relaxation (40 atoms, 3×3×3 k-mesh, spin-polarised, 6 steps): 72 s on 16 vCPUs (AMD EPYC).", "PBEsol+U single point with band energies, 2 runs (40 atoms, 4×4×4 k-mesh, spin-polarised): 37 s (bands at 6 k-points) and 64 s (bands at 38 k-points) on 16 vCPUs (AMD EPYC).", "PBEsol+U DFPT permittivity and Born charges with their ground state (40 atoms, 3×3×3 k-mesh, spin-polarised): 5.9 min on 16 vCPUs (AMD EPYC).", "phono3py and FourPhonon, phonon Boltzmann transport with three-phonon scattering and randomly sampled four-phonon processes, after a fit of force constants to given forces (20 atoms, 375 three-phonon q-points): 5.4 min on 16 vCPUs (AMD EPYC).", "Together these used 22 vCPU-hours."]}}